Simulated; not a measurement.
{"property": "adsorption energy", "adsorbate": "Hf(NEt2)4", "adsorbate_name": "tetrakis(diethylamido)hafnium", "adsorbate_formula": "C16H40HfN4", "surface": "bare Ru(0001)", "series": ["Adsorption of compounds of Hf on bare Ru(0001), changing the ligands", "Adsorption of Hf(NEt2)4 on the close-packed faces of bare metals, changing the metal", "Adsorption of Hf(NEt2)4 on the metals, nitrides and oxides that meet in selective deposition, changing the surface", "Adsorption of Hf(NEt2)4 on Ru(0001), changing how the surface is ended"], "definition": "The energy of the slab with one adsorbate, less those of the relaxed clean slab and the free adsorbate, so that a negative one means binding. It has no zero-point, thermal or spin–orbit term.", "method": "Plane-wave PAW DFT, with a dipole correction and Gaussian smearing of 0.2 eV, extrapolated to none. r²SCAN+rVV10 relaxed the slabs at a cutoff of 570 eV with a shifted 2×2 mesh, and their energies are single points with a shifted 3×3 mesh. rev-vdW-DF2 and vdW-DF2 each relaxed the lowest structure and its references again, with no search of its own (so a looser form may be lower in it) and with the slab scaled to its own lattice, at 510 eV (570 for vdW-DF2). The free adsorbate is in a box, at Γ with 0.01 eV of smearing, relaxed from a conformer that the learned potential OrbMol chose. The DFT code's cutoffs are the middle of a smooth edge, and its single points have its search for lower electronic states. The slab's runs have no spin.", "slab": "The slab was cut from the bulk crystal, with 4 atomic layers. The lowest 2 are held at the bulk's places. Its pattern was then repeated in a wider cell. Its cell has 100 Ru, and one adsorbate on one side, which is 0.63 per nm².", "search": "The learned potential PET-MAD with D3 and another learned potential proposed poses from 240 starts and 48 further moves. DFT took a few steps in 10 trials, and went on to relax 3. The search was for the whole molecule, and didn't look for its reactions, whose products may lie much lower. Starts were put in contact, so a barrier may lie between the gas and a structure here.", "known_errors": "Against 16 measured energies of NH₃ and small organic molecules on Cu, Ag, Au and Pt, r²SCAN+rVV10 failed our check. It missed them by 0.22 eV on average (31% of their mean), always binding too strongly, and changes between like cases by 0.22 eV (42%). The other methods' errors in the energies were 11% in rev-vdW-DF2, 34% in vdW-DF2 and 55% in RPBE (4 cases). None of those adsorbates had Hf. Against the RPA on its own structures, on Cu, Ru, Mo and TiN, r²SCAN+rVV10 bound molecules more strongly by 0.42 eV on average (44%, in 38 cases), and atoms and radicals by 0.45 eV (12%, in 17). rev-vdW-DF2 did so by 21% and 13%. In 70 random cases, two searches that were at least as thorough as this one differed by over 0.05 eV in five (by up to 1.2 eV, or about 50%), and in a sixth only one of them found a minimum with the molecule whole. So a lower structure is missed in a few per cent or more. In 25 cases, 1.3 to 2 times the area moved the energy by 0.02 eV on average (1%), and 0.19 at most. On ten metallic faces two more held layers moved CO's and O's energies by 0.06 eV on average (2%), and by 0.13 at most.", "adsorption_energy_eV": {"r²SCAN+rVV10": -3.35, "rev-vdW-DF2": -2.58, "vdW-DF2": -0.78}, "agreement": "The 3 functionals agree on the sign. They span 2.57 eV, or 77% of r²SCAN+rVV10's value.", "log10_of_the_desorption_rate_per_s": {"about": "Only an estimate, which takes the binding energy for the barrier. Its prefactor of 1e16 per second is assumed, and could be off by two or three powers of ten. Each 0.1 eV of error in the energy is about another, and r²SCAN+rVV10 mostly binds too strongly, so the true rate is probably higher, and may lie outside the range. A reaction may come first.", "150 °C": {"r²SCAN+rVV10": -24, "range_over_the_functionals": [-24, 7]}, "300 °C": {"r²SCAN+rVV10": -13, "range_over_the_functionals": [-13, 9]}}, "in_r²SCAN+rVV10": {"geometry": {"about": "A bond here is a distance within 0.4 Å of the sum of two covalent radii, or 0.3 Å with H.", "binding": "Its Hf is bonded to 2 Ru of the surface; 3 of its N are each bonded to 1 Ru of the surface; 4 of its H are each bonded to 1 Ru of the surface.", "bonds_to_the_surface": {"adsorbate Hf (which had bonds to 4 N) to surface Ru": {"ang": [2.84, 2.92], "bond_index_ICOBI": [0.37, 0.28]}, "adsorbate N (which had bonds to 2 C and 1 Hf) to surface Ru": {"ang": [2.26, 2.27, 2.27], "bond_index_ICOBI": [0.35, 0.33, 0.32]}, "adsorbate H (which had bonds to 1 C) to surface Ru": {"ang": [1.99, 2.0, 2.01, 2.01], "bond_index_ICOBI": [0.07, 0.07, 0.07, 0.06]}}, "height_of_its_lowest_N_over_the_outermost_Ru_ang": 2.36, "its_most_changed_bonds_free_and_adsorbed_ang": {"Hf–N": [[2.041, 2.183], [2.04, 2.161], [2.036, 2.148], [2.051, 2.128]], "C–N": [[1.456, 1.506], [1.45, 1.487], [1.455, 1.479], [1.447, 1.464]], "C–H": [[1.101, 1.137], [1.099, 1.134], [1.091, 1.121], [1.092, 1.117]]}, "largest_move_in_the_slab_but_for_H_ang": {"Ru": 0.22}, "shortest_distance_to_its_periodic_images_ang": 3.67}, "parts_of_the_energy_eV": {"straining_the_slab": 0.66, "straining_the_adsorbate": 2.55, "between_its_periodic_images_without_the_slab": -0.04, "joining_the_two_in_those_shapes": -6.52}, "rVV10's_term_within_the_whole_eV": -2.05, "bader_charges_e": {"net_on_the_adsorbate's_atoms": 0.03, "at_its_closest_bonds_before_and_after": {"adsorbate Hf (which had bonds to 4 N)": [2.4, 2.27], "adsorbate N (which had bonds to 2 C and 1 Hf)": [-1.27, -1.17], "adsorbate H (which had bonds to 1 C)": [-0.03, -0.05], "surface Ru": [-0.06, -0.06]}}, "dipole_of_the_free_adsorbate_debye": 0.57, "work_function_clean_and_covered_eV": [5.15, 3.31], "d_band_centre_of_the_clean_site_from_the_fermi_level_eV": {"Ru": -1.58}, "other_relaxed_structures": [{"binding": "Its Hf is bonded to 1 Ru of the surface; 3 of its N are each bonded to 1 Ru of the surface; 4 of its H are each bonded to 1 Ru of the surface.", "closest_bonds": ["adsorbate Hf (which had bonds to 4 N) to surface Ru, 2.85 Å", "adsorbate N (which had bonds to 2 C and 1 Hf) to surface Ru, 2.27 Å"], "energy_from_the_same_zero_eV": -3.31}, {"binding": "Its Hf is bonded to 1 Ru of the surface; 4 of its H are each bonded to 1 Ru of the surface; 2 of its N are each bonded to 1 Ru of the surface; 1 of its C is bonded to 1 Ru of the surface.", "closest_bonds": ["adsorbate Hf (which had bonds to 4 N) to surface Ru, 3.24 Å", "adsorbate H (which had bonds to 1 C) to surface Ru, 1.85 Å"], "energy_from_the_same_zero_eV": -2.79}], "structure": {"about": "In Å, from the slab's nearest atom, with z along the outward normal.", "cell_ang": [[13.485, 0.0, 0.0], [-6.743, 11.678, 0.0], [0.0, 0.0, 30.0]], "adsorbate": ["Hf -3.89 0.81 2.60", "C -8.35 -0.10 2.85", "C -6.98 0.55 2.97", "N -5.82 -0.20 2.42", "C -5.93 -1.62 2.81", "C -6.02 -1.91 4.30", "H -8.55 -0.61 1.88", "H -8.51 -0.90 3.57", "H -9.13 0.66 2.98", "H -7.03 1.51 2.44", "H -6.82 0.76 4.03", "H -6.81 -2.07 2.30", "H -5.07 -2.16 2.39", "H -5.16 -1.48 4.82", "H -6.93 -1.52 4.76", "H -6.01 -2.99 4.45", "C -1.49 -2.70 3.48", "C -2.55 -1.76 2.92", "N -2.14 -0.41 2.39", "C -0.76 -0.05 2.76", "C -0.50 1.39 3.14", "H -1.96 -3.67 3.61", "H -1.10 -2.38 4.45", "H -0.66 -2.83 2.78", "H -3.03 -2.31 2.09", "H -3.32 -1.62 3.69", "H -0.02 -0.36 1.96", "H -0.42 -0.68 3.58", "H -1.20 1.74 3.90", "H -0.53 2.06 2.27", "H 0.52 1.47 3.54", "C -5.53 4.92 2.82", "C -5.09 3.51 3.16", "N -3.95 2.96 2.40", "C -2.78 3.83 2.58", "C -2.43 4.27 3.99", "H -4.72 5.64 2.77", "H -6.13 4.96 1.88", "H -6.25 5.27 3.56", "H -5.95 2.85 3.02", "H -4.82 3.48 4.22", "H -2.93 4.80 2.00", "H -1.91 3.33 2.15", "H -2.36 3.41 4.66", "H -1.46 4.77 3.96", "H -3.15 4.98 4.41", "C -4.39 2.23 6.66", "C -4.78 1.22 5.58", "N -3.70 0.74 4.72", "C -2.60 0.22 5.53", "C -2.96 -0.90 6.51", "H -3.75 1.79 7.43", "H -5.29 2.60 7.16", "H -3.86 3.09 6.24", "H -5.30 0.38 6.07", "H -5.54 1.70 4.96", "H -2.13 1.03 6.10", "H -1.83 -0.15 4.87", "H -2.06 -1.21 7.05", "H -3.35 -1.78 5.99", "H -3.70 -0.60 7.25"], "nearest_atoms_of_the_slab": ["Ru 0.00 0.00 0.00", "Ru -5.46 4.71 0.01", "Ru -2.71 4.71 0.01", "Ru -8.16 0.01 0.00", "Ru -5.49 -0.01 0.19", "Ru -4.10 2.44 0.20", "Ru -2.63 -0.05 0.21", "Ru -6.78 -2.36 0.01", "Ru -4.07 -2.35 0.01", "Ru -1.36 2.35 0.00", "Ru -6.82 2.36 0.02", "Ru -1.36 -2.36 -0.02", "Ru -9.49 -2.35 0.00", "Ru -8.16 4.68 0.01", "Ru -6.79 7.04 0.01", "Ru 1.33 2.36 0.01", "Ru -10.83 0.01 0.01", "Ru 1.33 -2.34 0.01", "Ru -2.73 -4.67 0.01", "Ru -0.01 4.69 0.01", "Ru -4.08 7.05 0.00", "Ru -1.38 7.03 0.02", "Ru -9.48 2.37 0.01", "Ru -5.42 -4.67 0.01"]}}, "as_the_other_functionals_relaxed_it": {"rev-vdW-DF2": {"lattice_longer_by_percent": 0.5, "binding": "Its Hf is bonded to 1 Ru of the surface; 3 of its N are each bonded to 1 Ru of the surface; 4 of its H are each bonded to 1 Ru of the surface.", "bond_from_its_Hf_to_Ru_ang": 2.86}, "vdW-DF2": {"lattice_longer_by_percent": 3.6, "binding": "Its Hf is bonded to 1 Ru of the surface; 3 of its N are each bonded to 1 Ru of the surface.", "bond_from_its_Hf_to_Ru_ang": 3.07}}, "orbital_levels_from_the_vacuum_eV": {"about": "An empty level within 1.2 eV of the vacuum is left out.", "r²SCAN+rVV10": {"free_adsorbate": {"highest_filled": -4.54}}}, "runs_below": "They are those on the slab with its adsorbate, and any that ran out of memory. The references' had like inputs, and are left out with their warnings. The first steps were stopped after six on purpose, which the DFT code can call a failure.", "run_times": ["relaxations with a learned potential, and not DFT (161 atoms): 54 s on one shared H100.", "search for poses with the learned potential PET-MAD-S 1.6.0 and D3 (161 atoms): 2,498 s on 16 vCPUs (AMD EPYC).", "run in the DFT code that needed more memory, 10 runs: 37 to 319 s each on 8 vCPUs (AMD EPYC).", "r²SCAN+rVV10 first steps from several poses in the DFT code, 3 runs (161 atoms): 985 to 1,968 s each on 16 vCPUs (AMD EPYC).", "r²SCAN+rVV10 relaxation, 3 runs (161 atoms): 817 to 1,443 s each on 16 vCPUs (AMD EPYC).", "run in the DFT code that needed more memory: 937 s on 16 vCPUs (AMD EPYC).", "r²SCAN+rVV10 single point (161 atoms): 718 s on 32 vCPUs (AMD EPYC).", "r²SCAN+rVV10 single point, 2 runs (161 atoms): 768 to 786 s each on 16 vCPUs (AMD EPYC).", "rev-vdW-DF2 relaxation (161 atoms): 1,061 s on 16 vCPUs (AMD EPYC).", "rev-vdW-DF2 single point (161 atoms): 149 s on 32 vCPUs (AMD EPYC).", "vdW-DF2 relaxation (161 atoms): 989 s on 16 vCPUs (AMD EPYC).", "vdW-DF2 single point (161 atoms): 161 s on 32 vCPUs (AMD EPYC)."]}